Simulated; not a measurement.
{"formula": "TbAl2Si2", "space_group": "P-3m1", "property": "Bader charges", "method": {"name": "r²SCAN, with Bader's analysis of the density", "program": "our DFT code", "known_error": "In our tests on ten compounds of lanthanides with 4f in the core, our DFT code's charge on the lanthanide was 0.03 to 0.08 e higher than VASP's, and no other element's differed by more."}, "notes": ["A Bader charge is not an oxidation state: in a salt it's usually smaller, and in an alloy it also counts how the atoms share the space.", "Our own script averages the atoms' charges, and gives any maximum of the density on a bond between two like atoms of a non-metal or metalloid to those atoms.", "Electrons between the atoms, as in an electride, count as an atom's unless the density has a maximum there.", "The remaining notes are on the crystal's structure and ground state.", "Tb is calculated as trivalent, with its 4f electrons held in the core, so their moment and levels are left out. Its PAW file is pslibrary's, regenerated with an added f projector that was set by agreement with VASP."], "values": {"mean_charges_e": {"Tb": 1.51, "Al": 1.82, "Si": -2.57}, "mean_basin_volumes_Å3": {"Tb": 17.9, "Al": 8.2, "Si": 32.9}}, "structure": {"cell": {"a": 4.178, "c": 6.629}, "sites": [["Tb", "1a", 0, 0, 0], ["Al", "2d", "1/3", "2/3", 0.3578], ["Si", "2d", "1/3", "2/3", 0.7382]], "relaxed_in": "r²SCAN", "starting_structure": "a measured one from the Crystallography Open Database"}, "ground_state": {"method": "r²SCAN", "program": "our DFT code", "energy_above_hull_meV_per_atom": 0, "magnetic_order_without_4f_moments": "none"}, "run_times": {"this_property": ["Our DFT code, r²SCAN single point with Bader charges (5 atoms, 1,125 k-points): 14 s on 4 vCPUs (AMD EPYC)."]}}